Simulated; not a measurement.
{"material": "amorphous SiO₂/largely crystalline HfO₂ with an oxide layer of 75% Ba and 25% Ga", "family": "dipole layers between amorphous silica and largely crystalline hafnia", "design": {"dopant": "Ba", "codopant": "Ga", "share": 25}, "added_cations_1e14_per_cm2": {"Ba": 5.44, "Ga": 1.81}, "method": "Learned potentials made this structure. NEP89 quenched the two films, and PET-MAD relaxed them, and then, with every mass set to 25 u, melted the middle of the stack at 5000 K, held it at 3200 K for 4.5 ps, cooled it to 1400 K in 9 ps and then to 100 K, and relaxed it. r²SCAN at 500 eV (PAW, Γ point, dipole correction) then relaxed it for up to 12 steps, towards 0.12 eV/Å. Atoms tagged 0 stayed where the potentials put them, and those tagged 2 moved as one body. The undoped stacks' and crystalline oxides' values were calculated beforehand in the DFT code, with the same PAW files. A threshold shift is the vacuum step of a blank, which is the same stack with a layer of HfO₂, less this stack's.", "check_against_measurements": "This method missed its check: for six elements, differences between mean shifts were 0.32 V off, where 0.25 was allowed and predicting no change gives 0.44. That supports a large change's direction, and not its size. The other quantities are unchecked. No measured shift was compared for Ba. No measured shift was compared for Ga.", "limits": "There is no silicon channel, gate metal or fixed charge, and the layer was put at the interface by hand. The potentials have no explicit long-range electrostatics. PET-MAD's energies favour large dipoles more than r²SCAN's do, so it probably exaggerates differences between layers. The slab's free faces can set its gap. The melt's height is fixed by an assumed volume for each oxide, which the added thickness mostly repeats.", "note": "This is one small glass. Its step scatters from glass to glass by 0.6 to 1.2 V, depending on the layer, so only the mean of many is a prediction. A state's shares are as the DFT code divides it among the atoms, and another division would give other shares.", "zero_of_the_shifts": "The blank only adds HfO₂ to HfO₂, which should shift nothing, yet its vacuum step lies 0.26 ± 0.05 V from that of the stack with no layer, for an unknown cause. So the zero of these shifts is unsure by about that much, and those from the blank were mostly more negative than the measured ones.", "threshold_shift_of_all_cells_V": {"mean": -0.986, "standard_error": 0.088, "cells": 128, "mean_from_the_stack_with_no_layer": -0.721}, "r2SCAN": {"vacuum_step_hafnia_less_silica_eV": -1.461, "slab_gap_eV": 3.669, "highest_filled_state_shares": {"O": 0.94, "Si": 0.0, "Hf": 0.04, "Ba": 0.02, "Ga": 0.0}, "lowest_empty_state_shares": {"O": 0.39, "Si": 0.0, "Hf": 0.61, "Ba": 0.0, "Ga": 0.0}, "threshold_shift_V": -0.083, "largest_force_left_eV_per_angstrom": 0.07, "dopants": {"Ba": {"effective_coordination_number": 5.53, "oxygen_bond_angstrom": 2.701, "share_of_its_oxygens_on_Si": 0.52, "share_of_its_oxygens_on_Hf": 0.48}, "Ga": {"effective_coordination_number": 4.73, "oxygen_bond_angstrom": 1.911, "share_of_its_oxygens_on_Si": 0.2, "share_of_its_oxygens_on_Hf": 0.8}}, "Si_O_Si_bridges": 44, "oxygens_on_one_Si": 8, "O_O_bonds": 0}, "structure_from_the_learned_potentials": {"cell_angstrom": [10.5, 10.5, 30.0], "elements": "O Si Si Si O O O Si O O O O O O O Si O O Si Si O O Si O O Si O O Si O Si O Si O Si O O O Si O O O O O Si Si O O O Si O O O O Si O O Si O O O O O Si O Si O Si Si Si O O O O O Hf O Hf O O Hf Hf Hf Hf Hf O O O Hf O O O O Hf O Hf O O O O O O O O O O O O O Hf O Hf Hf O Hf Hf O O O O Hf Hf O O O Hf O O Hf O Hf Hf Hf O O O Hf O O O O Hf O O Ba Ba Ba O O O O O O Ba Ba O O Ga Ba Ga O", "tags": "11101010011010101100010010001110100001111110111101101010100001010011101011112111111121212122222122121222122212212221111121112221112222112212212111111111111111111", "positions_angstrom": [[2.214, 9.305, 12.57], [6.628, 10.186, 10.339], [2.588, 9.222, 11.019], [6.634, 8.382, 7.742], [5.475, 2.693, 13.904], [3.826, 2.789, 9.057], [8.159, 0.151, 10.658], [9.465, 2.589, 8.51], [0.504, 2.255, 8.046], [1.604, 5.27, 13.069], [1.312, 8.75, 10.09], [0.215, 10.23, 8.004], [5.965, 9.868, 11.822], [9.564, 5.928, 6.323], [5.736, 0.876, 9.7], [0.152, 10.073, 6.368], [1.146, 3.57, 11.041], [6.059, 4.299, 11.723], [8.408, 1.641, 6.073], [4.251, 2.934, 7.518], [5.741, 6.997, 7.744], [7.509, 10.017, 14.106], [5.97, 5.375, 7.665], [7.142, 5.053, 6.601], [8.103, 5.748, 11.154], [5.689, 0.572, 6.335], [8.088, 7.968, 7.199], [10.138, 7.206, 8.633], [0.971, 2.053, 11.621], [1.912, 1.885, 12.887], [6.623, 5.32, 10.621], [8.391, 1.663, 7.708], [4.2, 6.594, 11.368], [6.766, 9.087, 9.184], [2.854, 0.858, 6.381], [1.548, 0.157, 5.709], [4.211, 0.313, 5.665], [1.098, 1.093, 10.247], [0.252, 7.5, 10.109], [5.323, 8.629, 14.097], [5.639, 6.585, 10.654], [9.137, 6.558, 13.656], [3.268, 5.316, 10.996], [4.683, 4.481, 7.218], [8.588, 6.954, 12.157], [6.617, 9.124, 13.16], [6.316, 6.349, 15.007], [9.025, 2.57, 10.04], [3.076, 2.492, 6.456], [5.843, 2.855, 12.375], [0.89, 6.117, 10.608], [6.43, 4.784, 9.101], [9.657, 7.831, 11.3], [9.149, 4.119, 8.114], [4.941, 7.025, 14.417], [2.651, 0.53, 7.991], [3.636, 8.0, 10.833], [9.586, 7.378, 7.1], [9.504, 0.503, 5.675], [8.792, 3.213, 5.674], [6.974, 1.133, 5.485], [4.59, 2.17, 11.547], [6.045, 9.573, 6.83], [4.284, 1.491, 10.094], [5.433, 1.809, 7.372], [8.686, 4.574, 6.62], [9.918, 1.651, 12.163], [8.588, 1.598, 11.219], [1.717, 5.035, 11.487], [1.196, 0.878, 8.625], [7.323, 2.132, 12.086], [10.424, 8.464, 6.202], [1.196, 9.658, 20.312], [8.462, 1.253, 16.97], [0.845, 1.965, 20.798], [9.957, 4.526, 16.928], [10.141, 1.294, 22.7], [3.21, 5.39, 20.622], [5.195, 5.312, 20.309], [8.313, 5.006, 20.137], [7.861, 1.344, 18.912], [8.752, 6.743, 19.174], [10.142, 0.226, 20.864], [6.79, 8.984, 20.246], [6.641, 5.073, 24.089], [4.837, 2.652, 20.877], [4.892, 9.025, 24.453], [6.649, 10.302, 18.689], [4.892, 7.657, 22.983], [4.418, 6.501, 12.97], [3.136, 3.822, 22.503], [6.64, 6.541, 22.694], [10.144, 3.822, 22.506], [10.14, 5.071, 24.092], [3.138, 1.293, 22.698], [10.192, 3.749, 20.235], [4.888, 3.776, 24.453], [1.393, 9.022, 24.455], [3.699, 0.298, 19.769], [10.14, 6.541, 22.698], [4.917, 8.159, 20.811], [1.392, 3.775, 24.465], [1.39, 0.964, 24.515], [8.39, 0.968, 24.514], [9.782, 3.033, 18.403], [8.387, 6.22, 24.512], [6.648, 3.82, 22.506], [4.892, 0.966, 24.507], [3.751, 3.102, 17.908], [4.891, 2.407, 22.982], [6.648, 9.07, 22.5], [2.99, 2.175, 19.36], [1.39, 7.656, 22.98], [1.389, 6.218, 24.513], [8.391, 7.658, 22.981], [1.513, 6.671, 18.316], [8.537, 2.498, 20.812], [3.238, 5.85, 18.669], [10.304, 8.007, 18.382], [1.9, 4.0, 20.106], [10.14, 10.318, 24.086], [3.154, 9.034, 20.245], [3.759, 6.752, 15.447], [9.789, 0.339, 18.885], [3.142, 6.542, 22.698], [6.643, 10.322, 24.085], [10.143, 9.071, 22.499], [1.952, 7.048, 20.594], [6.488, 3.851, 20.445], [8.402, 7.788, 20.864], [1.39, 2.409, 22.989], [8.392, 2.411, 22.987], [3.14, 10.318, 24.085], [8.396, 3.776, 24.464], [1.629, 1.218, 18.102], [6.732, 2.988, 18.695], [3.139, 5.07, 24.09], [6.644, 1.292, 22.695], [7.285, 7.83, 12.493], [4.892, 6.218, 24.515], [8.394, 9.025, 24.456], [0.921, 9.772, 18.128], [3.14, 9.07, 22.498], [7.052, 7.651, 18.694], [1.316, 7.476, 14.277], [8.013, 9.163, 16.627], [3.817, 0.487, 13.574], [1.05, 5.734, 16.53], [8.61, 4.246, 15.412], [3.407, 0.127, 10.532], [2.512, 8.51, 18.266], [8.146, 10.469, 20.732], [10.473, 5.436, 18.936], [5.315, 5.16, 17.458], [2.543, 3.815, 14.994], [0.35, 2.927, 15.981], [8.636, 6.25, 16.939], [8.086, 5.93, 15.098], [8.53, 1.91, 14.546], [10.42, 1.556, 17.169], [0.199, 10.221, 16.339]]}, "structure_after_r2SCAN": {"cell_angstrom": [10.5, 10.5, 30.0], "elements": "O Si Si Si O O O Si O O O O O O O Si O O Si Si O O Si O O Si O O Si O Si O Si O Si O O O Si O O O O O Si Si O O O Si O O O O Si O O Si O O O O O Si O Si O Si Si Si O O O O O Hf O Hf O O Hf Hf Hf Hf Hf O O O Hf O O O O Hf O Hf O O O O O O O O O O O O O Hf O Hf Hf O Hf Hf O O O O Hf Hf O O O Hf O O Hf O Hf Hf Hf O O O Hf O O O O Hf O O Ba Ba Ba O O O O O O Ba Ba O O Ga Ba Ga O", "tags": "11101010011010101100010010001110100001111110111101101010100001010011101011112111111121212122222122121222122212212221111121112221112222112212212111111111111111111", "positions_angstrom": [[2.307, 9.355, 12.498], [6.665, 10.231, 10.293], [2.666, 9.27, 10.948], [6.634, 8.382, 7.742], [5.534, 2.753, 13.868], [3.826, 2.789, 9.057], [8.212, 0.155, 10.611], [9.465, 2.589, 8.51], [0.504, 2.255, 8.046], [1.657, 5.333, 12.957], [1.388, 8.793, 10.015], [0.215, 10.23, 8.004], [5.982, 9.925, 11.759], [9.564, 5.928, 6.323], [5.797, 0.943, 9.674], [0.152, 10.073, 6.368], [1.194, 3.588, 10.981], [6.151, 4.361, 11.739], [8.408, 1.641, 6.073], [4.251, 2.934, 7.518], [5.741, 6.997, 7.744], [7.601, 10.104, 13.967], [5.97, 5.375, 7.665], [7.142, 5.053, 6.601], [8.172, 5.815, 11.057], [5.689, 0.572, 6.335], [8.088, 7.968, 7.199], [10.138, 7.206, 8.633], [1.009, 2.08, 11.591], [1.968, 1.924, 12.839], [6.677, 5.359, 10.596], [8.391, 1.663, 7.708], [4.251, 6.636, 11.284], [6.766, 9.087, 9.184], [2.854, 0.858, 6.381], [1.548, 0.157, 5.709], [4.211, 0.313, 5.665], [1.116, 1.091, 10.241], [0.347, 7.533, 10.051], [5.405, 8.707, 14.01], [5.709, 6.631, 10.617], [9.204, 6.591, 13.543], [3.356, 5.329, 10.917], [4.683, 4.481, 7.218], [8.66, 7.014, 12.058], [6.684, 9.197, 13.062], [6.384, 6.42, 14.838], [9.04, 2.597, 10.034], [3.076, 2.492, 6.456], [5.883, 2.898, 12.333], [1.006, 6.144, 10.487], [6.43, 4.784, 9.101], [9.792, 7.864, 11.271], [9.149, 4.119, 8.114], [4.995, 7.118, 14.314], [2.651, 0.53, 7.991], [3.69, 8.033, 10.731], [9.586, 7.378, 7.1], [9.504, 0.503, 5.675], [8.792, 3.213, 5.674], [6.974, 1.133, 5.485], [4.623, 2.232, 11.522], [6.045, 9.573, 6.83], [4.334, 1.526, 10.083], [5.433, 1.809, 7.372], [8.686, 4.574, 6.62], [9.954, 1.675, 12.132], [8.624, 1.598, 11.192], [1.794, 5.054, 11.388], [1.196, 0.878, 8.625], [7.327, 2.135, 12.004], [10.424, 8.464, 6.202], [1.37, 9.776, 20.056], [8.626, 1.344, 16.746], [1.0, 2.087, 20.518], [10.095, 4.622, 16.708], [10.289, 1.428, 22.407], [3.395, 5.495, 20.328], [5.378, 5.447, 19.998], [8.471, 5.128, 19.857], [8.018, 1.462, 18.669], [8.916, 6.869, 18.909], [10.304, 0.335, 20.592], [6.933, 9.104, 19.96], [6.789, 5.208, 23.795], [4.981, 2.801, 20.57], [5.04, 9.16, 24.16], [6.798, 10.427, 18.422], [5.04, 7.792, 22.689], [4.439, 6.58, 12.89], [3.284, 3.957, 22.209], [6.788, 6.675, 22.401], [10.292, 3.957, 22.212], [10.288, 5.206, 23.798], [3.287, 1.428, 22.404], [10.363, 3.87, 19.966], [5.036, 3.91, 24.16], [1.541, 9.156, 24.161], [3.864, 0.41, 19.468], [10.288, 6.676, 22.405], [5.07, 8.274, 20.526], [1.541, 3.909, 24.172], [1.538, 1.099, 24.222], [8.538, 1.102, 24.221], [9.938, 3.13, 18.163], [8.535, 6.354, 24.219], [6.796, 3.955, 22.212], [5.04, 1.1, 24.214], [3.89, 3.174, 17.555], [5.039, 2.541, 22.688], [6.796, 9.204, 22.206], [3.152, 2.288, 19.044], [1.538, 7.791, 22.687], [1.538, 6.353, 24.219], [8.539, 7.793, 22.687], [1.689, 6.779, 18.046], [8.681, 2.622, 20.533], [3.4, 5.926, 18.377], [10.479, 8.122, 18.135], [2.084, 4.098, 19.803], [10.289, 10.453, 23.792], [3.319, 9.153, 19.948], [3.838, 6.837, 15.363], [9.964, 0.455, 18.622], [3.29, 6.677, 22.405], [6.791, 10.456, 23.791], [10.291, 9.205, 22.205], [2.128, 7.144, 20.282], [6.656, 3.984, 20.158], [8.56, 7.924, 20.583], [1.538, 2.544, 22.696], [8.541, 2.545, 22.694], [3.288, 10.452, 23.791], [8.544, 3.911, 24.171], [1.787, 1.33, 17.801], [6.899, 3.108, 18.419], [3.288, 5.205, 23.796], [6.792, 1.427, 22.402], [7.378, 7.921, 12.382], [5.04, 6.353, 24.222], [8.542, 9.159, 24.162], [1.076, 9.873, 17.865], [3.288, 9.204, 22.204], [7.207, 7.771, 18.433], [1.331, 7.566, 14.097], [8.169, 9.276, 16.399], [3.842, 0.538, 13.636], [1.165, 5.842, 16.28], [8.596, 4.33, 15.356], [3.464, 0.169, 10.47], [2.682, 8.632, 17.983], [8.306, 10.59, 20.464], [10.647, 5.548, 18.69], [5.479, 5.221, 17.196], [2.725, 3.944, 14.837], [0.454, 3.053, 15.733], [8.806, 6.415, 16.728], [8.151, 6.022, 14.972], [8.516, 2.066, 14.404], [10.571, 1.648, 16.894], [0.348, 10.304, 16.082]]}, "run_times": ["melt and quench of 2 cells with the learned potential PET-MAD, 64 runs (161 atoms): 2,061 to 5,702 s each on 4 vCPUs (AMD EPYC, Intel Xeon).", "r²SCAN relaxation, 128 runs (161 atoms): 118 to 1,322 s each on 16 vCPUs (AMD EPYC, Intel Xeon).", "HSE06 single point, 4 runs (161 atoms): 533 to 965 s each on 16 vCPUs (AMD EPYC, Intel Xeon)."]}